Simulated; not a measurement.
{"formula": "HfZr2Ni2", "space_group": "P4/mbm", "property": "plasma frequency and Fermi velocity", "method": {"name": "r²SCAN", "program": "The DFT code and BoltzTraP2 26.3.1", "known_error": "In our tests on 28 metals, its plasma frequencies missed the measured ones by 13% in the median and were mostly too high, most of all in the magnets Fe and FeSn, at 1.7 and 2.6 times the measured."}, "notes": ["BoltzTraP2 interpolated the bands from 770 irreducible k-points. The sums over the Fermi surface are at 300 K, without spin–orbit coupling. The plasma frequency is Drude's, unscreened. All electrons are taken to have one mean free path λ, which isn't calculated. Correlations that make electrons heavier are left out."], "values": {"plasma_frequency_eV": 2.68, "rms_fermi_velocity_1e5_m_per_s": 2.11, "resistivity_times_mean_free_path_1e-16_ohm_m2": 15.7, "lowest_plasma_frequency_eV": 2.15, "highest_plasma_frequency_eV": 3.51, "resistivity_times_mean_free_path_along_best_axis_1e-16_ohm_m2": 9.11, "resistivity_times_mean_free_path_along_worst_axis_1e-16_ohm_m2": 24.6}, "structure": {"cell": {"a": 7.294, "c": 3.296}, "sites": [["Hf", "2a", 0, 0, 0], ["Zr", "4h", 0.1677, 0.6677, 0.5], ["Ni", "4g", 0.3753, 0.8753, 0]], "relaxed_in": "r²SCAN", "starting_structure": "a calculated one from the Alexandria database"}, "ground_state": {"method": "r²SCAN", "program": "dft", "energy_above_hull_meV_per_atom": 63, "magnetic_order": "none"}, "notes_on_the_results": {"notes": ["The plasma frequency is 2.15 eV in the ab plane and 3.51 along c, with a root mean square of 2.68. On their own k-mesh, these sums have 1.09 states per eV and atom at the Fermi level.", "The resistivity times λ is 24.6 × 10⁻¹⁶ Ω m² in the ab plane and 9.11 along c, with a harmonic mean of 15.7."]}, "run_times": {"this_property": ["r²SCAN single point with band energies (10 atoms, 252 k-points, bands at 54 k-points): 17 s on 4 vCPUs (AMD EPYC).", "r²SCAN single point with band energies, 6 runs (10 atoms, 252 k-points): from 7 s (bands at 130 k-points) to 30 s (bands at 770 k-points) on 16 vCPUs (AMD EPYC), summing to 86 s.", "BoltzTraP2, band interpolation and Boltzmann transport, 4 runs (10 atoms): from 4 s (12 bands, 54 irreducible k-points) to 7 s (12 bands, 770 irreducible k-points) on 4 vCPUs (Intel Xeon), summing to 21 s.", "Together these used 25 vCPU-minutes."]}}